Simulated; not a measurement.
{"material": "amorphous SiO₂/largely crystalline HfO₂ with an oxide layer of 50% Ba and 50% Dy", "family": "dipole layers between amorphous silica and largely crystalline hafnia", "design": {"dopant": "Dy", "codopant": "Ba", "share": 50}, "added_cations_1e14_per_cm2": {"Ba": 3.63, "Dy": 3.63}, "method": "Learned potentials made this structure. NEP89 quenched the two films, and PET-MAD relaxed them, and then, with every mass set to 25 u, melted the middle of the stack at 5000 K, held it at 3200 K for 4.5 ps, cooled it to 1400 K in 9 ps and then to 100 K, and relaxed it. r²SCAN in our DFT code at 500 eV (PAW, Γ point, dipole correction) then relaxed it for up to 12 steps, towards 0.12 eV/Å. Atoms tagged 0 stayed where the potentials put them, and those tagged 2 moved as one body. The undoped stacks' and crystalline oxides' values were calculated beforehand in our DFT code, with the same PAW files. A threshold shift is the vacuum step of a blank, which is the same stack with a layer of HfO₂, less this stack's. The learned potential is poor for open 4f shells, so it melted Y in place of Dy, and only the DFT relaxation tells the two apart. There Dy is trivalent, with its 4f electrons held in the core, so their levels are left out of the gap.", "check_against_measurements": "This method missed its check: for six elements, differences between mean shifts were 0.32 V off, where 0.25 was allowed and predicting no change gives 0.44. That supports a large change's direction, and not its size. The other quantities are unchecked. No measured shift was compared for Ba. Measured with Dy alone, in other stacks: about −0.25 V from a 1 nm cap, of which an unknown share reached the interface (Van Elshocht et al., Journal of Vacuum Science and Technology B 27, 209, 2009).", "limits": "There is no silicon channel, gate metal or fixed charge, and the layer was put at the interface by hand. The potentials have no explicit long-range electrostatics. PET-MAD's energies favour large dipoles more than r²SCAN's do, so it probably exaggerates differences between layers. The slab's free faces can set its gap. The melt's height is fixed by an assumed volume for each oxide, which the added thickness mostly repeats.", "note": "This is one small glass. Its step scatters from glass to glass by 0.6 to 1.2 V, depending on the layer, so only the mean of many is a prediction. A state's shares are as our DFT code divides it among the atoms, and another division would give other shares.", "caution": "Some of these results are doubtful; see the notes after them.", "zero_of_the_shifts": "The blank only adds HfO₂ to HfO₂, which should shift nothing, yet its vacuum step lies 0.26 ± 0.05 V from that of the stack with no layer, for an unknown cause. So the zero of these shifts is unsure by about that much, and those from the blank were mostly more negative than the measured ones.", "threshold_shift_of_all_cells_V": {"mean": -0.98, "standard_error": 0.08, "cells": 128, "mean_from_the_stack_with_no_layer": -0.715}, "r2SCAN": {"vacuum_step_hafnia_less_silica_eV": -0.286, "slab_gap_eV": 4.102, "highest_filled_state_shares": {"Si": 0.0, "O": 0.95, "Hf": 0.05, "Ba": 0.0, "Dy": 0.0}, "lowest_empty_state_shares": {"Si": 0.2, "O": 0.69, "Hf": 0.01, "Ba": 0.04, "Dy": 0.06}, "threshold_shift_V": -1.408, "largest_force_left_eV_per_angstrom": 0.676, "dopants": {"Ba": {"effective_coordination_number": 5.5, "oxygen_bond_angstrom": 2.739, "share_of_its_oxygens_on_Si": 0.67, "share_of_its_oxygens_on_Hf": 0.39}, "Dy": {"effective_coordination_number": 4.83, "oxygen_bond_angstrom": 2.217, "share_of_its_oxygens_on_Si": 0.68, "share_of_its_oxygens_on_Hf": 0.37}}, "Si_O_Si_bridges": 40, "oxygens_on_one_Si": 16, "O_O_bonds": 0}, "structure_from_the_learned_potentials": {"cell_angstrom": [10.5, 10.5, 30.0], "elements": "Si O O O O O Si O O O O O Si Si O Si O O O Si O O O Si O Si Si Si O O Si Si O Si Si Si O O O Si Si O Si O O Si O O O O O Si O Si O O O O Si O Si O Si O O O O O O O O O O O O O O O Hf Hf O O O O O Hf Hf Hf Hf O O O O O O O Hf O Hf Hf O Hf O Hf Hf O O O O O Hf O O O O O O Hf O O O Hf O O Hf Hf O Hf O O Hf O Hf Hf O Hf O O O O O O Hf Hf O Ba O O Ba Dy Ba Dy Dy O O Dy Ba O O O O O", "tags": "110111110011111110000100100001110110001000001000001010101010001011100111111222121221212111212211212222212221112112122112121111122212212211122211111111111111111111", "positions_angstrom": [[9.512, 0.696, 11.614], [1.208, 0.027, 15.104], [5.498, 1.942, 7.988], [3.07, 5.966, 10.774], [9.317, 9.686, 11.13], [0.237, 6.08, 14.322], [2.642, 6.965, 9.575], [3.344, 1.778, 12.604], [8.62, 5.064, 6.889], [3.021, 6.167, 8.195], [5.756, 2.142, 11.493], [7.691, 3.927, 11.535], [4.774, 8.766, 10.664], [7.071, 2.607, 12.342], [4.098, 5.384, 13.105], [9.038, 3.641, 17.089], [5.711, 5.52, 10.857], [2.45, 4.68, 5.986], [6.457, 4.384, 8.218], [3.416, 8.642, 6.45], [3.221, 0.674, 7.628], [8.106, 5.836, 9.557], [1.993, 8.897, 7.246], [6.089, 3.212, 7.166], [8.061, 4.814, 16.617], [8.752, 9.887, 7.511], [2.376, 6.126, 6.68], [6.188, 8.374, 8.001], [5.011, 3.895, 6.163], [3.66, 1.656, 10.059], [0.733, 7.318, 13.437], [4.376, 1.321, 11.488], [9.232, 0.253, 6.211], [7.329, 5.424, 11.059], [1.478, 3.474, 16.386], [0.744, 7.982, 7.772], [3.233, 3.182, 7.981], [9.786, 8.64, 7.683], [1.042, 7.471, 9.316], [7.53, 5.58, 8.005], [8.826, 3.444, 6.79], [0.48, 1.343, 7.829], [0.002, 1.269, 6.269], [3.533, 9.895, 5.419], [2.212, 7.848, 13.623], [3.462, 3.5, 6.382], [7.404, 2.807, 6.318], [4.726, 8.61, 7.383], [8.807, 0.345, 8.83], [3.287, 2.171, 5.475], [4.804, 7.692, 11.916], [3.953, 1.818, 8.53], [0.014, 0.68, 12.904], [2.821, 0.724, 6.022], [0.505, 6.843, 11.884], [9.991, 2.781, 5.862], [4.713, 10.211, 11.319], [9.069, 2.975, 8.332], [4.446, 6.057, 11.732], [6.768, 6.92, 7.582], [9.789, 1.638, 8.889], [0.836, 6.633, 6.842], [10.406, 10.18, 14.208], [7.237, 9.408, 7.337], [3.438, 8.353, 9.816], [10.201, 1.697, 10.454], [10.359, 3.444, 16.147], [3.229, 7.18, 5.769], [1.272, 0.677, 5.508], [7.946, 6.569, 11.993], [6.748, 2.842, 13.876], [6.041, 8.554, 9.624], [3.681, 5.358, 20.9], [9.101, 5.368, 20.918], [9.04, 1.942, 20.711], [10.153, 5.342, 24.532], [2.096, 5.348, 24.571], [7.664, 3.6, 22.763], [3.69, 1.844, 18.086], [0.948, 0.093, 24.151], [6.316, 1.806, 20.981], [10.19, 3.592, 22.574], [2.097, 8.842, 24.571], [8.92, 6.95, 18.744], [4.897, 5.354, 24.512], [7.952, 8.822, 18.952], [3.528, 8.847, 23.036], [10.025, 3.634, 20.457], [2.568, 5.225, 19.09], [4.025, 8.816, 20.864], [4.899, 1.854, 24.514], [1.704, 2.079, 17.297], [10.19, 7.094, 22.575], [4.938, 7.099, 22.554], [9.446, 4.177, 18.59], [3.778, 1.902, 20.836], [8.781, 5.35, 23.059], [5.653, 7.008, 15.306], [8.78, 1.85, 23.058], [0.948, 7.095, 24.153], [7.666, 7.102, 22.763], [6.189, 0.102, 24.146], [4.897, 8.852, 24.51], [2.515, 8.682, 18.369], [0.949, 3.594, 24.153], [2.41, 0.094, 22.753], [4.938, 3.597, 22.558], [3.834, 6.951, 18.746], [2.205, 3.289, 14.962], [5.863, 5.592, 17.578], [6.19, 3.601, 24.146], [2.006, 4.752, 17.215], [6.382, 7.471, 19.223], [7.337, 5.352, 24.576], [4.638, 10.211, 14.387], [2.412, 3.597, 22.756], [10.153, 8.85, 24.53], [5.409, 7.495, 17.231], [3.31, 10.452, 18.896], [2.099, 1.844, 24.57], [6.956, 3.459, 19.158], [6.19, 7.102, 24.143], [6.24, 5.352, 20.561], [1.353, 4.034, 20.056], [4.934, 6.958, 20.506], [7.399, 5.401, 18.794], [8.798, 0.033, 18.465], [3.529, 1.847, 23.039], [7.34, 1.853, 24.581], [7.662, 0.104, 22.764], [5.302, 3.475, 20.481], [7.337, 8.853, 24.576], [3.528, 5.349, 23.038], [4.887, 0.214, 20.446], [2.409, 7.097, 22.751], [8.78, 8.853, 23.057], [9.063, 8.656, 20.785], [3.64, 8.45, 16.692], [0.817, 9.308, 17.791], [4.937, 0.1, 22.557], [10.157, 1.844, 24.527], [10.188, 0.09, 22.572], [10.121, 7.073, 20.39], [7.548, 1.472, 19.343], [4.317, 1.946, 16.259], [1.539, 4.283, 12.747], [5.547, 1.244, 18.587], [10.209, 8.615, 13.724], [5.202, 4.34, 15.313], [10.384, 0.579, 17.025], [6.682, 0.654, 15.683], [4.129, 8.205, 14.317], [3.053, 1.119, 14.644], [6.739, 10.016, 19.989], [1.416, 7.065, 19.494], [9.429, 7.636, 10.805], [8.435, 6.964, 15.157], [8.155, 1.412, 12.102], [4.005, 3.703, 18.822], [8.449, 2.147, 17.297], [9.181, 10.463, 15.218], [7.041, 8.686, 17.069]]}, "structure_after_r2SCAN": {"cell_angstrom": [10.5, 10.5, 30.0], "elements": "Si O O O O O Si O O O O O Si Si O Si O O O Si O O O Si O Si Si Si O O Si Si O Si Si Si O O O Si Si O Si O O Si O O O O O Si O Si O O O O Si O Si O Si O O O O O O O O O O O O O O O Hf Hf O O O O O Hf Hf Hf Hf O O O O O O O Hf O Hf Hf O Hf O Hf Hf O O O O O Hf O O O O O O Hf O O O Hf O O Hf Hf O Hf O O Hf O Hf Hf O Hf O O O O O O Hf Hf O Ba O O Ba Dy Ba Dy Dy O O Dy Ba O O O O O", "tags": "110111110011111110000100100001110110001000001000001010101010001011100111111222121221212111212211212222212221112112122112121111122212212211122211111111111111111111", "positions_angstrom": [[9.719, 0.533, 11.505], [1.682, -0.234, 14.792], [5.498, 1.942, 7.988], [3.549, 5.716, 10.596], [9.604, 9.559, 10.921], [0.988, 5.904, 14.052], [2.678, 6.819, 9.696], [3.736, 1.645, 12.645], [8.62, 5.064, 6.889], [3.021, 6.167, 8.195], [6.013, 2.023, 11.299], [8.065, 3.667, 11.395], [4.843, 8.654, 10.672], [7.335, 2.401, 12.189], [4.38, 5.368, 13.122], [9.769, 3.135, 16.984], [6.119, 5.32, 11.029], [2.45, 4.68, 5.986], [6.457, 4.384, 8.218], [3.416, 8.642, 6.45], [3.221, 0.674, 7.628], [8.248, 5.747, 9.499], [1.993, 8.897, 7.246], [6.089, 3.212, 7.166], [8.832, 4.357, 16.568], [8.752, 9.887, 7.511], [2.376, 6.126, 6.68], [6.188, 8.374, 8.001], [5.011, 3.895, 6.163], [3.746, 1.642, 10.078], [1.504, 7.15, 13.196], [4.622, 1.229, 11.399], [9.232, 0.253, 6.211], [7.738, 5.218, 11.034], [2.178, 2.99, 16.343], [0.744, 7.982, 7.772], [3.233, 3.182, 7.981], [9.786, 8.64, 7.683], [1.079, 7.42, 9.292], [7.53, 5.58, 8.005], [8.826, 3.444, 6.79], [0.48, 1.343, 7.829], [0.002, 1.269, 6.269], [3.533, 9.895, 5.419], [2.795, 7.969, 13.594], [3.462, 3.5, 6.382], [7.404, 2.807, 6.318], [4.726, 8.61, 7.383], [8.807, 0.345, 8.83], [3.287, 2.171, 5.475], [5.104, 7.552, 11.854], [3.953, 1.818, 8.53], [0.235, 0.494, 12.781], [2.821, 0.724, 6.022], [1.444, 6.702, 11.598], [9.991, 2.781, 5.862], [4.841, 10.122, 11.266], [9.069, 2.975, 8.332], [4.774, 5.915, 11.688], [6.768, 6.92, 7.582], [9.789, 1.638, 8.889], [0.836, 6.633, 6.842], [10.867, 9.851, 13.953], [7.237, 9.408, 7.337], [3.433, 8.238, 9.965], [10.317, 1.649, 10.418], [11.077, 2.997, 16.004], [3.229, 7.18, 5.769], [1.272, 0.677, 5.508], [8.524, 6.229, 12.012], [7.026, 2.625, 13.726], [6.064, 8.506, 9.601], [4.461, 4.852, 20.809], [9.845, 4.831, 20.822], [9.79, 1.42, 20.622], [10.946, 4.806, 24.446], [2.889, 4.812, 24.485], [8.457, 3.064, 22.677], [4.408, 1.322, 18.041], [1.741, -0.444, 24.066], [7.07, 1.286, 20.877], [10.984, 3.055, 22.488], [2.89, 8.305, 24.485], [9.709, 6.422, 18.657], [5.691, 4.818, 24.427], [8.743, 8.315, 18.878], [4.322, 8.31, 22.951], [10.783, 3.117, 20.39], [3.342, 4.762, 19.027], [4.818, 8.293, 20.788], [5.692, 1.317, 24.429], [2.379, 1.574, 17.212], [10.983, 6.558, 22.489], [5.732, 6.562, 22.468], [10.222, 3.566, 18.498], [4.537, 1.38, 20.724], [9.574, 4.813, 22.973], [6.388, 6.574, 15.224], [9.574, 1.314, 22.973], [1.742, 6.558, 24.068], [8.459, 6.565, 22.678], [6.982, -0.434, 24.06], [5.691, 8.315, 24.425], [3.241, 8.183, 18.262], [1.743, 3.057, 24.068], [3.203, -0.442, 22.667], [5.731, 3.061, 22.472], [4.605, 6.468, 18.654], [2.936, 2.883, 14.93], [6.608, 5.112, 17.484], [6.984, 3.064, 24.06], [2.695, 4.272, 17.17], [7.181, 6.95, 19.152], [8.131, 4.815, 24.49], [5.291, 9.79, 14.278], [3.206, 3.061, 22.67], [10.946, 8.314, 24.445], [6.186, 7.026, 17.159], [4.04, 9.925, 18.82], [2.893, 1.307, 24.485], [7.706, 2.948, 19.05], [6.984, 6.565, 24.057], [7.002, 4.827, 20.468], [2.077, 3.691, 20.04], [5.715, 6.446, 20.424], [8.153, 4.89, 18.702], [9.597, -0.471, 18.387], [4.323, 1.31, 22.953], [8.134, 1.317, 24.495], [8.455, -0.433, 22.679], [6.062, 2.958, 20.386], [8.131, 8.317, 24.491], [4.322, 4.813, 22.953], [5.653, -0.312, 20.365], [3.203, 6.56, 22.666], [9.573, 8.316, 22.971], [9.846, 8.112, 20.693], [4.405, 7.966, 16.596], [1.622, 8.818, 17.494], [5.73, -0.436, 22.472], [10.951, 1.307, 24.441], [10.982, -0.446, 22.486], [10.894, 6.526, 20.309], [8.311, 0.968, 19.253], [4.962, 1.45, 16.19], [2.07, 3.88, 12.762], [6.269, 0.764, 18.483], [10.755, 8.338, 13.197], [5.59, 3.991, 15.281], [11.05, 0.058, 16.837], [7.304, 0.282, 15.557], [4.774, 7.775, 14.311], [3.679, 0.667, 14.576], [7.497, 9.517, 19.849], [2.174, 6.617, 19.387], [9.983, 7.529, 11.055], [9.146, 6.566, 15.127], [8.316, 1.112, 12.021], [4.723, 3.202, 18.737], [9.172, 1.636, 17.111], [9.726, 9.82, 15.089], [7.821, 8.192, 16.995]]}, "notes_on_the_results": {"known_limit": "Where our DFT code holds a lanthanide's 4f shell in the core, it uses pslibrary's PAW files with an added f projector. That projector was set by agreement with VASP, so a repeat in VASP isn't wholly independent. "}, "run_times": ["melt and quench of 2 cells with the learned potential PET-MAD, 64 runs (162 atoms): 2,044 to 5,319 s each on 4 vCPUs (AMD EPYC, Intel Xeon).", "r²SCAN relaxation in our DFT code, 128 runs (162 atoms): 120 to 1,355 s each on 16 vCPUs (AMD EPYC, Intel Xeon).", "HSE06 single point in our DFT code, 4 runs (162 atoms): 487 to 841 s each on 16 vCPUs (AMD EPYC)."]}